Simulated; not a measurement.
{"formula": "Mg2SeS", "space_group": "P3m1", "property": "large polarons", "method": {"name": "r²SCAN, by Fröhlich's model and Feynman's solution of it, from the band masses, the Born charges and the vibrations at Γ", "program": "dft", "known_error": "In our tests on six simple semiconductors and halides, the electrons' coupling lay within 20% of the value that follows from measurements in five (listed by Devreese, arXiv:cond-mat/0004497) and was half of it in CuCl (whose measured phonon we took from memory), and holes, edges of d or f bands and compounds of Pb, Bi or Po weren't tested."}, "notes": ["Spin–orbit coupling is left out. Where an edge is made of the levels of Se, other than s levels, it can change that carrier's mass severalfold, and the other values change with the mass.", "Masses are in electron masses, at the polar phonons' energy from each band edge, and α is the Fröhlich coupling. The model leaves out short-range forces, which can trap a carrier whatever its α.", "The remaining notes are on the crystal's structure and ground state.", "The gap in r²SCAN is typically 20 to 30% too narrow, by our tests."], "structure": {"cell": {"a": 4.123, "c": 6.64}, "sites": [["Mg", "1a", 0, 0, 0], ["Mg", "1b", "1/3", "2/3", 0.4769], ["Se", "1a", 0, 0, 0.6111], ["S", "1b", "1/3", "2/3", 0.1073]], "relaxed_in": "r²SCAN", "starting_structure": "a calculated one from the Open Quantum Materials Database"}, "values": {"electron_frohlich_coupling": 0.834, "electron_polaron_binding_meV": 40, "electron_polaron_mass_m_e": 0.29, "hole_frohlich_coupling": 2.08, "hole_polaron_binding_meV": 101, "hole_polaron_mass_m_e": 3.0, "mean_longitudinal_polar_phonon_meV": 47}, "ground_state": {"method": "r²SCAN", "program": "dft", "energy_above_hull_meV_per_atom": 21, "magnetic_order": "none"}, "notes_on_the_results": {"notes": ["ε∞ is 4.01 and ε₀ is 6.59, and 1/ε∞ − 1/ε₀, as a mean over directions, is 0.0978. The longitudinal polar modes that screen most lie at about 49 meV.", "Electrons, at Γ: the conductivity mass is 0.25, and α uses ⟨√m⟩² = 0.25. Summed over the polar modes, α is 0.83, and with a mean phonon of 47 meV the length √(ħ/2mω) is 17.8 Å. The polaron is bound by 40.0 meV, and its mass is 0.29.", "Holes, at Γ: the conductivity mass is 1.8, and α uses ⟨√m⟩² = 1.6, over 2 bands. Summed over the polar modes, α is 2.08, and with a mean phonon of 47 meV the length √(ħ/2mω) is 7.2 Å. The polaron is bound by 101 meV, and its mass is 3.0. With the band's anisotropy, the coupling is taken to add to the polaron's mass as α = 2.54 would in a round band. The bands' mixing, which is left out, would make the polaron heavier. By direction and band, the masses run from about 0.28 to 6.5 or more, so one mass stands for them only roughly."]}, "run_times": {"this_property": ["r²SCAN DFPT Γ-point phonons, permittivity and Born charges with their ground state (4 atoms, 144 k-points, further k-points of its own for the field's response): 18 s on 4 vCPUs (AMD EPYC).", "r²SCAN single point with band energies (4 atoms, 144 k-points, bands at 56 k-points): 7 s on 4 vCPUs (AMD EPYC).", "Together these used 1.7 vCPU-minutes."]}}